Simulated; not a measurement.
{"formula": "Sc3IrC4", "space_group": "Immm", "property": "phonon-limited electrical resistivity", "method": {"name": "An attempt at harmonic phonons and their coupling to the electrons by linear response in r²SCAN, without spin–orbit coupling", "program": "dft", "known_error": "In our tests, several metals that have been made had an imaginary phonon in PBEsol, and of the 48 that didn't, three had one in r²SCAN."}, "notes": ["The remaining notes are on the crystal's structure and ground state.", "A measured crystal that otherwise matches it is reported with a distortion to a lower symmetry, which the calculated one lacks."], "structure": {"cell": {"a": 3.447, "b": 4.432, "c": 12.187}, "sites": [["Sc", "2a", 0, 0, 0], ["Sc", "4j", 0.5, 0, 0.3094], ["Ir", "2c", 0.5, 0.5, 0], ["C", "8l", 0, 0.3364, 0.3722]], "relaxed_in": "r²SCAN", "starting_structure": "a calculated one from the Materials Project"}, "values": {"resistivity_300K_microohm_cm": null}, "ground_state": {"method": "r²SCAN", "program": "dft", "energy_above_hull_meV_per_atom": 0, "magnetic_order": "none"}, "notes_on_the_results": {"notes": ["No value is given. In r²SCAN it has an imaginary harmonic phonon, of 8.4i meV at q = (0.5, 0.5, 0) in the reciprocal axes of the cell that is given. The crystal may distort, or be held by its atoms' own motion, or the functional may be wrong. In that phonon, Ir has 53% of the atoms' mean square displacement and Sc 46%. That displacement is 54% along a and 45% along b. Of the mean square motion between Ir and its nearest neighbours (C), nearly all is across the bonds. There were 2 runs, in which the phonons' mesh, the k-points and the Fermi surface's mesh stood for supercells of the following widths. At 12, 37 and 97 Å, some phonons came out imaginary between the calculated wavevectors. At 14, 28 and 110 Å, a calculated phonon was imaginary, at 8.4i meV. Spin–orbit coupling is left out, which may matter with Ir."]}, "run_times": {"this_property": ["r²SCAN single point, 2 runs (8 atoms): 7 s (135 k-points) and 22 s (960 k-points) on 4 vCPUs (Intel Xeon).", "r²SCAN relaxation (8 atoms, 405 k-points, 3 steps): 5 s on 16 vCPUs (AMD EPYC).", "r²SCAN DFPT electron–phonon coupling with its ground state, Boltzmann resistivity and Eliashberg equations, completed despite an imaginary phonon (8 atoms, 405 k-points, 15-point q-mesh, 7,680-point fine k- and q-mesh): 44 min on 60 vCPUs (Intel Xeon).", "r²SCAN DFPT electron–phonon coupling with its ground state, Boltzmann resistivity and Eliashberg equations, stopped early after an imaginary phonon (8 atoms, 256 k-points, 32-point q-mesh): 2.2 min on 60 vCPUs (Intel Xeon).", "Together these used 46 vCPU-hours."]}}